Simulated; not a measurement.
{"formula": "Ga2Se3", "space_group": "Cc", "property": "relaxed structure and ground state", "method": {"name": "PBE0", "program": "dft", "in_general": "The crystal is relaxed with density functional theory in a plane-wave PAW code, using PBE0, a hybrid functional with a quarter of exact exchange, with spin. DFT starts from a learned potential's guess (PET-MAD or PET-OMat) where that lies near the starting structure, and from the starting structure too where the guess goes far. A few collinear magnetic orders are tried wherever a moment survives, and the relaxation keeps the starting symmetry unless such an order lowers it. All this is at 0 K, for perfectly ordered crystals, without zero-point energy, spin–orbit coupling, a Hubbard U or long-range dispersion forces. Here r²SCAN relaxes each crystal first and searches its magnetic orders. PBE0 then relaxes it again on a coarser k-mesh, and its energy is corrected to the usual mesh by the change that r²SCAN shows between the two. In HSE06, where we tested it, that leaves an error of about 2 meV per atom in an insulator, and up to 20 in a metal. Where both functionals give a crystal no moments and a gap of over 0.15 eV, and r²SCAN shows that the coarser mesh displaces its structure, that is corrected in the same way."}, "structure": {"cell": {"a": 6.738, "b": 11.872, "c": 6.692, "beta": 108.47}, "sites": [["Ga", "4a", 0, 0.085, 0], ["Ga", "4a", 0.0325, 0.2513, 0.5037], ["Se", "4a", 0.135, 0.4138, 0.3629], ["Se", "4a", 0.1459, 0.2555, 0.8898], ["Se", "4a", 0.1603, 0.0783, 0.3844]], "relaxed_in": "PBE0", "starting_structure": "a measured one from the Crystallography Open Database", "before_relaxation": {"space_group": "Cc", "cell": {"a": 6.66, "b": 11.65, "c": 6.66, "beta": 108.12}, "sites": [["Ga", "4a", 0, 0.0798, 0], ["Ga", "4a", 0.0301, 0.2568, 0.5033], ["Se", "4a", 0.1312, 0.4207, 0.3632], ["Se", "4a", 0.1411, 0.2572, 0.8927], ["Se", "4a", 0.1678, 0.0818, 0.3884]]}}, "values": {"volume_Å3_per_atom": 25.39, "density_g_per_cm3": 4.92, "formation_energy_eV_per_atom": -0.713, "band_gap_eV": 2.75, "least_direct_gap_eV": 2.75, "magnetic_order": "none"}, "measured": ["Measured at an unlisted temperature: a = 6.660 Å, b = 11.650 Å, c = 6.660 Å and β = 108.12° (Acta Crystallographica C 39, 968, 1983; COD 2020137). The relaxed volume is 3.4% larger. In the measured cell, the relaxed fractional coordinates put every atom within 0.09 Å of its measured place."], "notes_on_the_results": {"notes": ["Relaxed Ga₂Se₃: space group Cc, 10 atoms in the primitive cell, 25.39 Å³ per atom, 4.92 g/cm³", "Neighbours: Ga1 has 4 Se (1 at 2.34 and 3 at 2.46 Å) [GaSe₄ tetrahedron, angles 102 to 118°]. Ga2 has 4 Se at 2.35 to 2.47 Å [GaSe₄ tetrahedron, angles 106 to 112°]. Se1 has 2 Ga at 2.34 and 2.35 Å (105° apart). Se2 has 3 Ga (1 at 2.45, 1 at 2.46 and 1 at 2.47 Å). Se3 has 3 Ga at 2.46 Å. The shortest Ga–Ga distance is 3.71 Å.", "Formation energy: −0.713 eV per atom, from α-Ga (space group Cmce) and trigonal Se (space group P3_121).", "Magnetism: no moments.", "r²SCAN had relaxed the crystal to 25.25 Å³ per atom.", "Band gap (PBE0): 2.75 eV, direct, at Γ. On this structure r²SCAN's gap is 1.62 eV, and direct."]}, "run_times": {"this_calculation": ["r²SCAN single point, 4 runs (10 atoms): from 15 s (3×3×3 k-mesh) to 80 s (180 k-points) on 4 vCPUs, summing to 2.7 min.", "r²SCAN relaxation (10 atoms, 36 k-points, 5 steps): 20 s on 4 vCPUs (Intel Xeon 6975P-C).", "PBE0 relaxation (10 atoms, 3×3×3 k-mesh, 4 steps): 31 s on 16 vCPUs (AMD EPYC).", "r²SCAN single point with band energies, 2 runs (10 atoms, 36 k-points): 11 s (bands at 5 k-points) and 45 s (bands at 68 k-points) on 4 vCPUs (AMD EPYC).", "PBE0 single point with band energies (10 atoms, 36 k-points, bands at 1 k-point): 25 s on 16 vCPUs (AMD EPYC).", "Together these used 31 vCPU-minutes."]}}